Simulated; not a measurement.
{"formula": "CaSiO3", "space_group": "Pm-3m", "property": "effective masses", "method": {"name": "r²SCAN without spin–orbit coupling or phonons, as the bare bands' conductivity masses, averaged over each edge's carriers at 300 K", "program": "The DFT code and BoltzTraP2 26.3.1", "known_error": "In our tests against HSE06 with spin–orbit coupling, r²SCAN's mean masses were 8% off for the electrons of 12 semiconductors and 13% off for the holes of nine, which were mostly too light."}, "notes": ["The distance to the next band is the least at one k-point, among the states within 0.1 eV of the edge.", "The remaining notes are on the crystal's structure and ground state.", "The gap in r²SCAN is typically 20 to 30% too narrow, by our tests."], "caution": "The crystal's structure or ground state is in some doubt; see the notes after the results.", "values": {"electron_mass_mₑ": 0.39, "electron_density_of_states_mass_mₑ": 0.39, "effective_density_of_conduction_states_at_300_K_per_cm3": 6.1e+18, "conduction_bottom_at": "Γ", "distance_to_the_next_conduction_band_eV": 0.76, "hole_mass_mₑ": 1.5, "hole_density_of_states_mass_mₑ": 3.9, "effective_density_of_valence_states_at_300_K_per_cm3": 2e+20, "valence_top_at": "R", "distance_to_the_next_valence_band_eV": 0.0}, "structure": {"cell": {"a": 3.571}, "sites": [["Ca", "1a", 0, 0, 0], ["Si", "1b", 0.5, 0.5, 0.5], ["O", "3c", 0, 0.5, 0.5]], "relaxed_in": "r²SCAN", "starting_structure": "a calculated one from the Materials Project"}, "ground_state": {"method": "r²SCAN", "program": "dft", "energy_above_hull_meV_per_atom": 195, "magnetic_order": "none"}, "notes_on_the_results": {"notes": ["Three bands meet at the valence top.", "The remaining notes are on the crystal's structure and ground state.", "The crystal lies 195 meV per atom above another structure of this formula, a measured one (COD 9005777) in space group P-1."]}, "run_times": {"this_property": ["r²SCAN single point with band energies, 6 runs (5 atoms, 256 k-points): from 3 s (bands at 14 k-points) to 8 s (bands at 55 k-points) on 4 vCPUs, summing to 37 s.", "BoltzTraP2, band interpolation and Boltzmann transport (5 atoms, 4 bands, 292 irreducible k-points): 24 s on 4 vCPUs (Intel Xeon).", "Together these used 4.1 vCPU-minutes."]}}